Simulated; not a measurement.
{"formula": "Mn5Ru6Si", "space_group": "Immm", "property": "electric field gradients and quadrupole couplings", "method": {"name": "r²SCAN", "program": "dft", "known_error": "In our tests on 74 crystals, none a known magnet or with a U, 83 quadrupole couplings lay typically 10% from the measured ones, but small ones can be far off, and in four salts with nearly degenerate d orbitals Fe's Mössbauer splittings were mostly 1.6 to 3 times too large."}, "notes": ["The gradients are for atoms at rest. Vzz is the tensor's principal value of largest size. A coupling is the size of eQVzz/h, for the isotope's tabulated quadrupole moment Q (Stone, IAEA, INDC(NDS)-0833, 2021). A site's number counts its element's sites in the structure's order.", "The gradients are those of the magnetic state, whose order, uneven filling of the orbitals or slight distortion can give a site a gradient or an asymmetry that the structure's symmetry forbids. Where it makes a site's atoms differ, the largest is given. An NQR line leaves out the hyperfine field of that order, which would split it.", "The remaining notes are on the crystal's structure and ground state.", "r²SCAN can give a metal moments that are too large, or that the real one lacks, and can choose the wrong order.", "r²SCAN's large moments on Mn made several metals' volumes over 5% too large in our tests."], "caution": "Some of these results are doubtful; see the notes after them.", "values": {"sites": {"Mn1": {"Vzz_1e21_V_per_m2": 1.3, "asymmetry": 0.24, "Vzz_axis": "along b", "isotope": "55Mn", "quadrupole_coupling_size_MHz": 10.4, "highest_NQR_line_MHz": 3.08}, "Mn2": {"Vzz_1e21_V_per_m2": -0.85, "asymmetry": 0.99, "isotope": "55Mn", "quadrupole_coupling_size_MHz": 6.77, "highest_NQR_line_MHz": 1.79}, "Mn3": {"Vzz_1e21_V_per_m2": -0.26, "asymmetry": 0.37, "Vzz_axis": "along b", "isotope": "55Mn", "quadrupole_coupling_size_MHz": 2.09, "highest_NQR_line_MHz": 0.61}, "Ru1": {"Vzz_1e21_V_per_m2": -3.31, "asymmetry": 0.6, "isotope": "101Ru", "quadrupole_coupling_size_MHz": 36.8, "highest_NQR_line_MHz": 10.4}, "Ru2": {"Vzz_1e21_V_per_m2": 2.62, "asymmetry": 0.5, "isotope": "101Ru", "quadrupole_coupling_size_MHz": 29.1, "highest_NQR_line_MHz": 8.36}, "Si": {"Vzz_1e21_V_per_m2": -0.02}}}, "structure": {"cell": {"a": 4.159, "b": 6.112, "c": 12.45}, "sites": [["Mn", "2a", 0, 0, 0], ["Mn", "4i", 0, 0, 0.3246], ["Mn", "4j", 0.5, 0, 0.1615], ["Ru", "4h", 0, 0.229, 0.5], ["Ru", "8l", 0, 0.2617, 0.1633], ["Si", "2d", 0.5, 0, 0.5]], "relaxed_in": "r²SCAN", "starting_structure": "a calculated one from the Alexandria database"}, "ground_state": {"method": "r²SCAN", "program": "dft", "energy_above_hull_meV_per_atom": 4, "magnetic_order": "antiferromagnetic", "kind_of_order_is_decided_in_this_method": false}, "notes_on_the_results": {"notes": ["By Löwdin's projections, Mn1's d orbitals hold 5.52 electrons, and dxy + dx²−y² − (dxz + dyz)/2 − dz² is 0.00, with z along the axis of Vzz; Mn2's d orbitals hold 5.55 electrons, and dxy + dx²−y² − (dxz + dyz)/2 − dz² is −0.05, with z along the axis of Vzz; Mn3's d orbitals hold 5.50 electrons, and dxy + dx²−y² − (dxz + dyz)/2 − dz² is −0.02, with z along the axis of Vzz. These counts move charge from anions to cations, so they compare only between sites with like neighbours, and to about 0.03 electron. A positive imbalance makes Vzz more positive, but uneven p orbitals, which aren't counted, often outweigh it.", "At Ru1, Ru2 and Si, a coarser mesh of k-points may change the gradient by up to a quarter, or by 0.04 × 10²¹ V/m² where it is small.", "At Si the asymmetry comes out as 0.48. Only Vzz is given as a value, and it shows only that the gradient is near zero, since in a metal so small a one may be mostly the k-mesh's noise.", "Where the asymmetry is near 1, Vzz's sign and axis say little.", "The remaining notes are on the crystal's structure and ground state.", "The magnetic order is undecided, since the lowest states are too close to rank with confidence.", "Against the structure on which the magnetic orders were first compared, the lowest one's relaxation strains the crystal by up to 2.6% and shifts atoms by up to 0.07 Å."]}, "run_times": {"this_property": ["r²SCAN single point with electric field gradients, 2 runs (24 atoms, spin-polarised): 51 s (270 k-points) and 4.6 min (616 k-points) on 16 vCPUs.", "r²SCAN single point (24 atoms, 270 k-points, spin-polarised): 93 s on 16 vCPUs (AMD EPYC).", "Together these used 1.9 vCPU-hours."]}}